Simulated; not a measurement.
{"formula": "Hf2Zn3Al", "space_group": "Pmm2", "property": "plasma frequency and Fermi velocity", "method": {"name": "r²SCAN", "program": "The DFT code and BoltzTraP2 26.3.1", "known_error": "In our tests on 28 metals, its plasma frequencies missed the measured ones by 13% in the median and were mostly too high, most of all in the magnets Fe and FeSn, at 1.7 and 2.6 times the measured."}, "notes": ["BoltzTraP2 interpolated the bands from 336 irreducible k-points. The sums over the Fermi surface are at 300 K, without spin–orbit coupling. The plasma frequency is Drude's, unscreened. All electrons are taken to have one mean free path λ, which isn't calculated. Correlations that make electrons heavier are left out."], "structure": {"cell": {"a": 3.14, "b": 4.295, "c": 7.426}, "sites": [["Hf", "1a", 0, 0, 0], ["Hf", "1b", 0, 0.5, 0.4973], ["Zn", "1c", 0.5, 0, 0.3313], ["Zn", "1c", 0.5, 0, 0.6623], ["Zn", "1d", 0.5, 0.5, 0.1678], ["Al", "1d", 0.5, 0.5, 0.8319]], "relaxed_in": "r²SCAN", "starting_structure": "a calculated one from the Alexandria database"}, "values": {"plasma_frequency_eV": 3.91, "rms_fermi_velocity_1e5_m_per_s": 4.97, "resistivity_times_mean_free_path_1e-16_ohm_m2": 16.4, "lowest_plasma_frequency_eV": 3.43, "highest_plasma_frequency_eV": 4.73, "resistivity_times_mean_free_path_along_best_axis_1e-16_ohm_m2": 11.6, "resistivity_times_mean_free_path_along_worst_axis_1e-16_ohm_m2": 21.5}, "ground_state": {"method": "r²SCAN", "program": "dft", "energy_above_hull_meV_per_atom": 5, "magnetic_order": "none"}, "notes_on_the_results": {"notes": ["The plasma frequency is 4.73 eV along a, 3.44 along b and 3.43 along c, with a root mean square of 3.91. On their own k-mesh, these sums have 0.40 states per eV and atom at the Fermi level.", "The resistivity times λ is 11.6 × 10⁻¹⁶ Ω m² along a, 20.2 along b and 21.5 along c, with a harmonic mean of 16.4."]}, "run_times": {"this_property": ["r²SCAN single point with band energies (6 atoms, 432 k-points, bands at 138 k-points): 24 s on 4 vCPUs (AMD EPYC).", "r²SCAN single point with band energies, 2 runs (6 atoms, 432 k-points): 13 s (bands at 320 k-points) and 14 s (bands at 336 k-points) on 16 vCPUs (AMD EPYC).", "BoltzTraP2, band interpolation and Boltzmann transport, 2 runs (6 atoms, 5 bands): 7 s (336 irreducible k-points) and 9 s (138 irreducible k-points) on 4 vCPUs (Intel Xeon).", "Together these used 9.9 vCPU-minutes."]}}